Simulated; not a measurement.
{"formula": "MgFe2PdO6", "space_group": "R3", "property": "altermagnetism and spin splitting", "method": {"name": "r²SCAN+U (U = 2.5 eV on Fe)", "program": "dft", "known_error": "Its classing of a given order agreed with a second analysis for all 137 antiferromagnets in our tests, so it is as sure as the calculated order and structure."}, "notes": ["In the calculated order, spins are parallel out to 3.01 Å, and opposed in all of the Fe1–Fe2 pairs at 3.95 Å and in none of the Fe1–Fe1 pairs at 5.09 Å. An element's sites are numbered as they come in the structure. The real crystal's pattern can be another.", "The remaining notes are on the crystal's structure and ground state.", "In our tests on oxides, the gap in r²SCAN with a U missed measured ones by 0.5 eV on average, and was about as often too wide as too narrow.", "r²SCAN+U can choose the wrong magnetic order, or give one to a crystal that really has none."], "values": {"is_altermagnet": false, "largest_spin_moment_within_a_sphere_μB": 3.92}, "structure": {"cell": {"a": 5.089, "c": 13.796}, "sites": [["Mg", "3a", 0, 0, 0], ["Fe", "3a", 0, 0, 0.2067], ["Fe", "3a", 0, 0, 0.493], ["Pd", "3a", 0, 0, 0.6968], ["O", "9b", 0.03, 0.3561, 0.7712], ["O", "9b", 0.0375, 0.6759, 0.2694]], "relaxed_in": "r²SCAN+U (U = 2.5 eV on Fe)", "starting_structure": "a calculated one, made by putting other elements into a structure from the Materials Project or the Crystallography Open Database and relaxing it with the learned potential PET-OMat"}, "ground_state": {"method": "r²SCAN+U", "program": "dft", "energy_above_hull_meV_per_atom": 34, "magnetic_order": "antiferromagnetic"}, "notes_on_the_results": {"notes": ["It isn't an altermagnet, since a translation takes one spin's atoms to the other's, which makes the two spins' bands the same at every k-point. None of the orders that were searched is one."]}}